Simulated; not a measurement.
{"material": "Au₃In with Sb on 1 of 6 In sites", "family": "alloyed compounds of solder joints and wire bonds", "design": {"compound": "Au3In", "pad_additive": "none", "pad_percent": 50, "solder_additive": "Sb", "solder_percent": 20}, "formula": "Au18In5Sb", "started_from": "a measured structure of the plain compound (Zeitschrift für Metallkunde 50, 442, 1959; Crystallography Open Database 1510500)", "space_group_of_that_start": "Pmmn", "method": "r²SCAN, at 0 K, with the cell and atoms relaxed and without spin–orbit coupling", "check_against_measurements": {"summary": "For plain compounds the change of volume passed its check against diffraction, where differences between two missed by 1.6 percentage points (root mean square, 106 crystals), or 2.1 for those of Fe and Co (19). So did an additive's effect on it in alloys without Fe or Co, missing by 0.8 in 10 series. The heat was compared with calorimetry on 52 crystals, and on 11 additions, whose effects it missed by 3.7 kJ for each mole of atoms, against a bar of 2.5, and the energy above rivals is unchecked.", "properties": {"change of volume": {"bar": "missed, with an error in an additive's effect of 1.01 percentage points in alloys with Fe or Co, the only ones that missed, against a bar of 1 and 1.7 for predicting no change", "least_change_taken_as_resolved": "2.2 percentage points"}, "heat of reaction": {"bar": "missed, with an error in a change of 11 kJ for each mole of atoms, against a bar of 8 and 27 for predicting no change", "least_change_taken_as_resolved": "11.1 kJ/mol of atoms"}}}, "warnings": "The compound is in the lowest of the ordered structures that were tried, which isn't always the one that is known, and it may form only when hot or under pressure. Most measured compounds of Cu, Ni, Fe and Co give out more heat than is calculated, so a positive heat needn't mean that one doesn't form. The rivals are the elements and a list of binary compounds, calculated in the same way, with no solid solutions or ternary compounds. Phonons aren't tested.", "volume_change_on_forming_from_the_solid_elements_percent": -6.86, "heat_of_formation_kJ_per_mole_of_atoms": -9.73, "energy_above_its_rivals_kJ_per_mole_of_atoms": 2.11, "rivals_lowest_mixture_by_shares_of_the_atoms": {"Au": 0.035, "Au10In3": 0.903, "AuSb2": 0.062}, "largest_move_of_an_atom_on_relaxing_angstrom": 0.1, "largest_strain_of_the_cells_shape_percent": 2.1, "passes_the_test_of_stability": true, "test_of_stability": "On relaxing, no atom moves by over 0.6 Å and the cell's shape strains by at most 12%. The crystal also lies at most 5 kJ for each mole of atoms above its rivals, or, if the compound without additives already lies above its own rivals, at most 5 kJ more than that.", "volume_cubic_angstrom_per_atom": 18.576, "density_g_per_cm3": 15.798, "structure_before_relaxing": {"cell_angstrom": [[7.1215, 0.0, 0.0], [3.2581, 6.9289, 0.0], [0.6052, 1.4789, 9.1424]], "symbols": ["Au", "Au", "Au", "Au", "Au", "Au", "In", "In", "Au", "Au", "Au", "Au", "Au", "Au", "In", "In", "Au", "Au", "Au", "Au", "Au", "Au", "In", "Sb"], "fractional_positions": [[0.88667, 0.05667, 0.94333], [0.11333, 0.44333, 0.05667], [0.30533, 0.72233, 0.02767], [0.36133, 0.44433, 0.30567], [0.472, 0.389, 0.861], [0.528, 0.111, 0.139], [0.72, 0.39, 0.11], [0.28, 0.11, 0.89], [0.55333, 0.72333, 0.27667], [0.78, 0.11, 0.39], [0.972, 0.389, 0.361], [0.028, 0.111, 0.639], [0.13867, 0.05567, 0.19433], [0.19467, 0.77767, 0.47233], [0.38667, 0.05667, 0.44333], [0.94667, 0.77667, 0.22333], [0.22, 0.39, 0.61], [0.44667, 0.77667, 0.72333], [0.63867, 0.05567, 0.69433], [0.69467, 0.77767, 0.97233], [0.80533, 0.72233, 0.52767], [0.86133, 0.44433, 0.80567], [0.05333, 0.72333, 0.77667], [0.61333, 0.44333, 0.55667]]}, "structure_after_relaxing": {"cell_angstrom": [[7.0226, -0.0021, -0.0169], [3.2111, 6.9985, 0.0789], [0.5748, 1.6087, 9.0882]], "symbols": ["Au", "Au", "Au", "Au", "Au", "Au", "In", "In", "Au", "Au", "Au", "Au", "Au", "Au", "In", "In", "Au", "Au", "Au", "Au", "Au", "Au", "In", "Sb"], "fractional_positions": [[0.88941, 0.06236, 0.94123], [0.10504, 0.4499, 0.05318], [0.30277, 0.72855, 0.03033], [0.36146, 0.44229, 0.30179], [0.46707, 0.39087, 0.86605], [0.52509, 0.11488, 0.13829], [0.71718, 0.39354, 0.11228], [0.27833, 0.11152, 0.89089], [0.56151, 0.72411, 0.27715], [0.77825, 0.10552, 0.38348], [0.98216, 0.38338, 0.35799], [0.02794, 0.10146, 0.63416], [0.13857, 0.05626, 0.19251], [0.19784, 0.77482, 0.46791], [0.39125, 0.05277, 0.44394], [0.94799, 0.7773, 0.22136], [0.2171, 0.37976, 0.61591], [0.43614, 0.78409, 0.72496], [0.63779, 0.04941, 0.69766], [0.69498, 0.78274, 0.97477], [0.81552, 0.7183, 0.52635], [0.85321, 0.4541, 0.81188], [0.05395, 0.72262, 0.77558], [0.61944, 0.43943, 0.56033]]}, "additives_sites": "One ordered arrangement, the lowest that the learned potential PET-MAD found on relaxing candidates. It also gave the starting volume.", "unused_percentage": "Where the design's additive is \"none\", nothing is added, and the percentage beside it has no effect.", "run_times": ["search of arrangements with the learned potential PET-MAD (24 atoms): 21 s on 16 vCPUs (Intel Xeon).", "r²SCAN relaxation of the cell (24 atoms): 768 s on 16 vCPUs (Intel Xeon).", "r²SCAN relaxation of the cell (24 atoms): 806 s on 60 vCPUs (Intel Xeon).", "r²SCAN bands in the DFT code (24 atoms): 128 s on 60 vCPUs (Intel Xeon)."]}